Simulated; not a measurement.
{"formula": "MgGa2O4", "space_group": "Imma", "property": "electronic permittivity and Born charges", "method": {"name": "HSE06 perturbation theory, with the ions held, on the structure from r²SCAN", "program": "dft", "known_error": "In our tests of HSE06 on 19 crystals without moments, the electronic permittivity was typically 2% from the measured one, and at worst 35% too low."}, "notes": ["The indices and the reflectance, at normal incidence, hold well below the gap and above the vibrations, and the polarisability is by Clausius and Mossotti's relation. A single permittivity is a mean over directions, and the single index and the reflectance follow from the mean electronic permittivity. The principal indices are listed lowest first, and the birefringence is their spread.", "Tensors have x along a and y in the plane of a and b, and a Born tensor is that of the atom at its site's listed position, with a row for each direction of the field. An element's sites are numbered in the structure's order.", "The structure's stability wasn't tested in HSE06.", "The remaining notes are on the crystal's structure and ground state.", "The gap in r²SCAN is typically 20 to 30% too narrow, by our tests."], "caution": "The crystal's structure or ground state is in some doubt; see the notes after the results.", "structure": {"cell": {"a": 5.814, "b": 5.898, "c": 8.241}, "sites": [["Mg", "4c", 0.25, 0.25, 0.25], ["Ga", "4a", 0, 0, 0], ["Ga", "4e", 0, 0.25, 0.6347], ["O", "8h", 0, 0.009, 0.2375], ["O", "8i", 0.2359, 0.25, 0.0003]], "relaxed_in": "r²SCAN", "starting_structure": "a calculated one from the Materials Project"}, "values": {"electronic_permittivity": 3.44, "refractive_index": 1.85, "principal_refractive_indices": [1.854, 1.854, 1.857], "birefringence": 0.003, "reflectance_below_the_gap": 0.09, "electronic_polarisability_Å3_per_formula_unit": 7.57, "electronic_permittivity_tensor": [[3.44, 0, 0], [0, 3.44, 0], [0, 0, 3.45]], "born_charges_e": [{"site": "Mg", "mean": 2.03, "tensor": [[1.93, 0, 0.12], [0, 2.14, 0], [0.16, 0, 2.02]]}, {"site": "Ga1", "mean": 3.23, "tensor": [[3.07, 0, 0], [0, 3.39, -0.28], [0, -0.27, 3.22]]}, {"site": "Ga2", "mean": 2.96, "tensor": [[3.19, 0, 0], [0, 2.7, 0], [0, 0, 2.98]]}, {"site": "O1", "mean": -1.99, "tensor": [[-1.62, 0, 0], [0, -2.1, 0.34], [0, 0.36, -2.23]]}, {"site": "O2", "mean": -2.12, "tensor": [[-2.48, 0, 0.39], [0, -2.01, 0], [0.37, 0, -1.88]]}]}, "measured": ["Measured on MgGa2O4 (spinel, Fd-3m): refractive index 1.869 (single crystal, at 800 nm, ellipsometry).", "Measured on MgGa2O4 (spinel, Fd-3m): refractive index 2 (single crystal, at 300 nm, ellipsometry)."], "ground_state": {"method": "r²SCAN", "program": "dft", "energy_above_hull_meV_per_atom": 6, "magnetic_order": "none"}, "notes_on_the_results": {"notes": ["The remaining notes are on the crystal's structure and ground state.", "The crystal lies 6 meV per atom above another structure of this formula, one from OQMD in space group P4_122."]}, "run_times": {"this_property": ["HSE06 single point (14 atoms, 16 k-points): 9 s on 16 vCPUs (AMD EPYC).", "HSE06 DFPT permittivity and Born charges with their ground state (14 atoms, 16 k-points, 32-point k-mesh for the field's response in a reduced basis, 384-point k-mesh for the sum of the electric susceptibility, 2×2×2 k-mesh for the exact exchange in that response): 14 min on 16 vCPUs (AMD EPYC).", "Together these used 3.9 vCPU-hours."]}}